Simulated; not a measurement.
{"formula": "Y3CuSiS7", "space_group": "P6_3", "property": "effective masses", "method": {"name": "r²SCAN without spin–orbit coupling or phonons, as the bare bands' conductivity masses, averaged over each edge's carriers at 300 K", "program": "The DFT code and BoltzTraP2 26.3.1", "known_error": "In our tests against HSE06 with spin–orbit coupling, r²SCAN's mean masses were 8% off for the electrons of 12 semiconductors and 13% off for the holes of nine, which were mostly too light."}, "notes": ["A carrier's mass is the harmonic mean over directions.", "The distance to the next band is the least at one k-point, among the states within 0.1 eV of the edge.", "Coordinates of k are in the reciprocal axes of the conventional cell.", "The remaining notes are on the crystal's structure and ground state.", "r²SCAN puts Cu's and Ag's filled d levels too high, so such a compound's gap is typically 0.6 to 1.1 eV too narrow, and can close."], "structure": {"cell": {"a": 9.889, "c": 5.702}, "sites": [["Y", "6c", 0.1285, 0.3573, 0], ["Cu", "2a", 0, 0, 0.4549], ["Si", "2b", "1/3", "2/3", 0.5889], ["S", "2b", "1/3", "2/3", 0.2207], ["S", "6c", 0.0936, 0.2564, 0.4714], ["S", "6c", 0.1074, 0.5839, 0.7375]], "relaxed_in": "r²SCAN", "starting_structure": "a calculated one from the Materials Project"}, "values": {"electron_mass_mₑ": 0.88, "electron_masses_by_direction_mₑ": {"in the ab plane": 0.98, "along c": 0.73}, "electron_density_of_states_mass_mₑ": 1.3, "effective_density_of_conduction_states_at_300_K_per_cm3": 3.8e+19, "conduction_bottom_at": "K", "distance_to_the_next_conduction_band_eV": 0.49, "hole_mass_mₑ": 1.6, "hole_masses_by_direction_mₑ": {"in the ab plane": 1.2, "along c": 4.3}, "hole_density_of_states_mass_mₑ": 2.5, "effective_density_of_valence_states_at_300_K_per_cm3": 9.7e+19, "valence_top_at": "near k = (0, 0, 0.29)", "distance_to_the_next_valence_band_eV": 0.0}, "ground_state": {"method": "r²SCAN", "program": "dft", "energy_above_hull_meV_per_atom": 0, "magnetic_order": "none"}, "run_times": {"this_property": ["r²SCAN single point with band energies, 5 runs (24 atoms, 36 k-points): from 16 s (bands at 25 k-points) to 95 s (bands at 320 k-points) on 16 vCPUs (AMD EPYC), summing to 5.2 min.", "r²SCAN single point with band energies (24 atoms, 36 k-points, bands at 1 k-point): 23 s on 4 vCPUs (AMD EPYC).", "BoltzTraP2, band interpolation and Boltzmann transport (24 atoms, 6 bands, 316 irreducible k-points): 5 s on 4 vCPUs (AMD EPYC).", "Together these used 85 vCPU-minutes."]}}